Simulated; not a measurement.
{"formula": "Ca3Nb4O12F2", "space_group": "R-3m", "property": "lattice thermal conductivity", "of": {"temperature_K": 300}, "method": {"name": "harmonic phonons by finite displacements in r²SCAN", "program": "Our DFT code for the forces and phonopy 4.13 for the interpolation, with our own scripts for the force constants and sums", "known_error": "In our tests of r²SCAN, 11 of 136 crystals with a measured structure had an imaginary mode, and in 7 crystals whose lowest mode was at 20i to 73i cm⁻¹, VASP's lay within 9 cm⁻¹ of it."}, "notes": ["The remaining notes are on the crystal's structure and ground state.", "In a wide-gap oxide of Ti, V, Nb, Ta, Mo or W, the gap in r²SCAN is typically 0 to 15% below the measured edge of absorption, by our tests."], "structure": {"cell": {"a": 7.425, "c": 17.81}, "sites": [["Ca", "9d", 0.5, 0, 0.5], ["Nb", "3b", 0, 0, 0.5], ["Nb", "9e", 0.5, 0, 0], ["O", "18h", 0.1234, 0.8766, 0.6913], ["O", "18h", 0.1304, 0.8696, 0.4417], ["F", "6c", 0, 0, 0.1379]], "relaxed_in": "r²SCAN", "starting_structure": "a calculated one from the Materials Project"}, "values": {"conductivity_W_per_m_K": null}, "ground_state": {"method": "r²SCAN", "program": "our DFT code", "energy_above_hull_meV_per_atom": 39, "magnetic_order": "none"}, "notes_on_the_results": {"notes": ["No conductivity was calculated, since the Boltzmann equation needs every phonon to be real.", "There are imaginary modes at 4 of the 4 wavevectors that were calculated. The lowest calculated mode is 124i cm⁻¹ at Γ. It has 61% of its kinetic energy on Nb and 33% on O, and moves the atoms mostly perpendicular to c. So the crystal would distort at 0 K, unless zero-point motion prevents it. Heat can make such a structure stable, which harmonic phonons can't show.", "The remaining notes are on the crystal's structure and ground state.", "Another structure of this formula, in space group P4_332, lies 17 meV per atom below the crystal."]}, "run_times": {"this_property": ["Our DFT code, r²SCAN single point (21 atoms, 4×4×4 k-mesh): 16 s on 4 vCPUs (AMD EPYC).", "Our DFT code, r²SCAN single point, 65 runs: from 9 s (21 atoms, 4×4×4 k-mesh) to 32 s (42 atoms, 32 k-points) on 16 vCPUs (AMD EPYC), summing to 21 min.", "Our DFT code, r²SCAN DFPT permittivity and Born charges with their ground state (21 atoms, 50 k-points, further k-points of its own for the field's response): 47 s on 4 vCPUs (AMD EPYC 9R45).", "phonopy, phonon spectrum and thermal properties from given force constants (21 atoms): 5 s on 4 vCPUs (AMD EPYC).", "phonopy, phonon density of states from given force constants (21 atoms): 3 s on 4 vCPUs (AMD EPYC).", "Together these used 5.7 vCPU-hours."]}}